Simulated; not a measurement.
{"formula": "Pt2Ga3", "space_group": "P-3m1", "property": "surface energy and work function", "of": {"face": "(1 0 -1 0)", "termination": "half a plane of Ga, with PtGa at 1.23 Å beneath it as cut"}, "method": {"name": "r²SCAN on a slab", "program": "dft", "known_error": "In our r²SCAN tests, work functions were 0.2 eV too low on average and up to 0.7 (37 faces of 16 crystals), and five elements' mean surface energies within 21% of measurement; compounds' are untested."}, "notes": ["The surface stress is rough: in our test on one face of a metal, it went from 0.8 to 1.9 N/m with the mesh and the thickness.", "The cut leaves half of one plane on each side, and a face that ends in a whole plane can have very different values.", "The cut breaks 22.5 Pt–Ga (2.60 to 2.65 Å), 18.0 Ga–Ga (2.87 to 3.08 Å) and 4.5 Pt–Pt (3.00 Å) bonds per nm², for the two new faces together.", "The slab is bare and stoichiometric. A learned potential (PET-OMat) chose its cut and starting positions, from which r²SCAN relaxed it. A reconstruction may have been missed, and no other thickness was tried.", "The values leave out spin–orbit coupling."], "values": {"surface_energy_J_per_m2": 1.09, "work_function_eV": 4.54, "tensile_surface_stress_averaged_over_directions_N_per_m": 1.3, "outer_atoms_move_out_from_slab_middle_A": {"Ga": 0.07}}, "structure": {"cell": {"a": 4.243, "c": 5.246}, "sites": [["Pt", "2d", "1/3", "2/3", 0.1654], ["Ga", "1a", 0, 0, 0], ["Ga", "2d", "1/3", "2/3", 0.6431]], "relaxed_in": "r²SCAN", "starting_structure": "a measured one from the Crystallography Open Database", "slab": {"atoms": 40, "thickness_A": 14.7, "surface_cell": {"a": 6.75, "b": 6.75, "gamma": 77.9}}}, "ground_state": {"method": "r²SCAN", "program": "dft", "energy_above_hull_meV_per_atom": 20, "magnetic_order": "none"}, "notes_on_the_results": {"notes": ["Another cut of this face gives 1.11 J/m², as the mean of its two sides."]}, "run_times": {"this_property": ["The learned potential PET-OMat, first guess at the structure, which DFT may not use (5 atoms): 8 s on 4 vCPUs (AMD EPYC).", "The learned potential PET-OMat, screening and relaxations of candidate slabs, 3 runs (at most 112 atoms): from 22 s (1 face) to 2.4 min (12 faces) on 16 vCPUs (Intel Xeon), summing to 3.4 min.", "r²SCAN relaxation in a fixed cell, 4 runs (cell with vacuum): from 8 s (15 atoms, 81 k-points, 5 steps) to 56 s (40 atoms, 36 k-points, 6 steps) on 16 vCPUs (AMD EPYC), summing to 2.3 min.", "r²SCAN single point, 4 runs: from 42 s (10 atoms, 1,458 k-points) to 54 s (40 atoms, 81 k-points, cell with vacuum) on 16 vCPUs (AMD EPYC), summing to 3.1 min.", "r²SCAN single point, 4 runs: from 15 s (5 atoms, 13×13×13 k-mesh) to 1.8 min (5 atoms, 3,718 k-points) on 4 vCPUs (AMD EPYC), summing to 3.5 min.", "Together these used 2.6 vCPU-hours.", "These runs were for 4 cuts of its faces together."]}}